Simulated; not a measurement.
{"formula": "VNiPd2As2", "space_group": "Pmc2_1", "property": "plasma frequency and Fermi velocity", "method": {"name": "r²SCAN", "program": "The DFT code and BoltzTraP2 26.3.1", "known_error": "In our tests on 28 metals, its plasma frequencies missed the measured ones by 13% in the median and were mostly too high, most of all in the magnets Fe and FeSn, at 1.7 and 2.6 times the measured."}, "notes": ["BoltzTraP2 interpolated the bands from 288 irreducible k-points. The sums over the Fermi surface are at 300 K, without spin–orbit coupling. The plasma frequency is Drude's, unscreened. All electrons are taken to have one mean free path λ, which isn't calculated. Correlations that make electrons heavier are left out.", "These are the figures of the magnetic order that is given, and can change much with that order.", "The remaining notes are on the crystal's structure and ground state.", "r²SCAN can give a metal moments that are too large, or that the real one lacks, and can choose the wrong order."], "structure": {"cell": {"a": 3.746, "b": 7.451, "c": 6.294}, "sites": [["V", "2a", 0, 0.0623, 0], ["Ni", "2b", 0.5, 0.1771, 0.3289], ["Pd", "2a", 0, 0.3422, 0.6092], ["Pd", "2b", 0.5, 0.3769, 0.95], ["As", "2a", 0, 0.3464, 0.2228], ["As", "2b", 0.5, 0.1124, 0.6993]], "relaxed_in": "r²SCAN", "starting_structure": "a calculated one from the Alexandria database"}, "values": {"plasma_frequency_eV": 1.63, "rms_fermi_velocity_1e5_m_per_s": 2.01, "resistivity_times_mean_free_path_1e-16_ohm_m2": 39.9, "lowest_plasma_frequency_eV": 1.39, "highest_plasma_frequency_eV": 1.74, "resistivity_times_mean_free_path_along_best_axis_1e-16_ohm_m2": 35.5, "resistivity_times_mean_free_path_along_worst_axis_1e-16_ohm_m2": 49.9}, "ground_state": {"method": "r²SCAN", "program": "dft", "energy_above_hull_meV_per_atom": 37, "magnetic_order": "antiferromagnetic"}, "notes_on_the_results": {"notes": ["The plasma frequency is 1.74 eV along b, 1.73 along c and 1.39 along a, with a root mean square of 1.63. On their own k-mesh, these sums have 0.37 states per eV and atom at the Fermi level.", "The resistivity times λ is 35.5 × 10⁻¹⁶ Ω m² along b, 37.1 along c and 49.9 along a, with a harmonic mean of 39.9."]}, "run_times": {"this_property": ["r²SCAN single point with band energies, 5 runs (24 atoms, 256 k-points, spin-polarised): from 56 s (bands at 51 k-points) to 11 min (bands at 320 k-points) on 16 vCPUs, summing to 21 min.", "BoltzTraP2, band interpolation and Boltzmann transport, 3 runs (24 atoms, 20 bands): from 3 s (51 irreducible k-points) to 5 s (288 irreducible k-points) on 4 vCPUs (AMD EPYC), summing to 12 s.", "Together these used 5.6 vCPU-hours."]}}